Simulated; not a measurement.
{"formula": "BaCa(CO3)2", "space_group": "P2_1/m", "property": "point defect", "of": {"defect": "N on O's site", "site": ["O", "4f", 0.3475, 0.5394, 0.1064]}, "method": {"name": "HSE06 supercell at one k-point, with the atoms held where r²SCAN left them after a search in PBEsol, and corrected for its size", "program": "VASP 6.6.1, with our DFT code for the band gap and the permittivities, and pydefect 0.10.1 for the correction", "known_error": "Only two deep acceptors' levels were checked, which were 0.06 and 0.13 eV deeper than measured."}, "notes": ["Only the nearest neighbours are listed, so longer bonds may be left out.", "The remaining notes are on the crystal's structure and ground state.", "The gap in r²SCAN is typically 20 to 30% too narrow, by our tests."], "caution": "Some of these results are doubtful; see the notes after them.", "structure": {"cell": {"a": 6.541, "b": 5.249, "c": 8.094, "beta": 106.21}, "sites": [["Ba", "2e", 0.2102, 0.25, 0.3518], ["Ca", "2e", 0.3038, 0.25, 0.8767], ["C", "2e", 0.7478, 0.25, 0.399], ["C", "2e", 0.7531, 0.25, 0.8854], ["O", "2e", 0.64, 0.25, 0.5085], ["O", "2e", 0.9374, 0.25, 0.8638], ["O", "4f", 0.1923, 0.5382, 0.6538], ["O", "4f", 0.3475, 0.5394, 0.1064]], "relaxed_in": "r²SCAN", "starting_structure": "a measured one from the Crystallography Open Database"}, "values": {"host_band_gap_eV": 6.72, "stable_charges": [1, 0, -1], "transition_levels": [{"charges": "+1/0", "above_valence_band_eV": 1.12, "below_conduction_band_eV": 5.61}, {"charges": "0/-1", "above_valence_band_eV": 2.69, "below_conduction_band_eV": 4.03}]}, "ground_state": {"method": "r²SCAN", "program": "our DFT code", "energy_above_hull_meV_per_atom": 0, "magnetic_order": "none"}, "notes_on_the_results": {"notes": ["Charges from +1 to −1 were calculated, in a supercell of 80 atoms whose images lie 10.3 Å apart. There, at one mean-value k-point, away from Γ, VASP relaxed ten defect structures with PBEsol, and then, with r²SCAN, the best at each charge that the defect held. A relaxation stops, often at its first step in the second functional, once it is predicted to gain under 4 meV more in the first or 8 meV in the second, and that gain is counted. One that runs out of steps may have up to 50 meV left. The size correction (after Kumagai and Oba) uses a static permittivity of 7.4 to 9.6 by axis. Of three sites it is on the one that is lowest at a charge of −1, by 0.07 and 0.16 eV in PBEsol. Its other charges were started only there, and on another site its levels may differ. Of the four sites that O has, only three were calculated.", "VASP then ran HSE06 on three of the defect's structures and on the perfect cell, with the atoms held. Those are the states that were stable in r²SCAN or might become so, and the hybrid hasn't tested any other charge. The valence-band top is the perfect cell's highest level, moved by r²SCAN's step from its k-point to the true top, and the gap of 6.7 eV is HSE06's by our DFT code.", "As the Fermi level rises through the gap, the defect's charge goes from +1 to 0, then −1. (+1/0) lies 1.12 eV above the valence-band top and 5.61 eV below the conduction-band bottom. (0/−1) lies 2.69 eV above the valence-band top and 4.03 eV below the conduction-band bottom.", "Counting from the valence-band top, the study from r²SCAN's energies, in the same gap, has (+1/0) at 0.86 eV; (0/−1) at 2.71 eV.", "At a charge of −1, it has 1 C at 1.29 Å, where O had 1 C at 1.30 Å. At a charge of 0, with one unpaired electron and 74% of the atoms' spin on one N, it has 1 C at 1.31 Å, where O had 1 C at 1.30 Å. At a charge of +1, it has 1 C at 1.36 Å and 1 O at 1.50 Å, where O had 1 C at 1.30 Å, and lies 1.5 Å off the site, and one O atom has moved 1.3 Å off its site.", "At a charge of +1, HSE06 leaves a force of 0.7 eV/Å, net of any in the perfect cell, on an atom, so that state might gain up to some tenths of an eV by relaxing.", "In the study in r²SCAN, the last hole at a charge of +1 is bound hardly more deeply, if at all, than one that traps itself in the perfect crystal, which gains 0.83 eV with its self-interaction avoided. So it may belong or pass to the host, and that charge may not be stable. HSE06 often makes so wide a gap too narrow, by a few tenths of an eV or, in the widest, by over 2 eV, so levels may lie further from one edge or both than is given, and one just inside the true gap may be missed."]}, "run_times": {"this_property": ["Our DFT code, r²SCAN single point (20 atoms, 36 k-points): 9 s on 4 vCPUs (AMD EPYC).", "Our DFT code, HSE06 single point with band energies (20 atoms, 24 k-points, bands at 2 k-points): 53 s on 16 vCPUs (AMD EPYC).", "Our DFT code, r²SCAN single point with band energies (20 atoms, 72 k-points, bands at 4 k-points): 15 s on 4 vCPUs (AMD EPYC).", "Our DFT code, r²SCAN DFPT Γ-point phonons, permittivity and Born charges with their ground state (20 atoms, 36 k-points, further k-points of its own for the field's response): 36 s on 16 vCPUs (AMD EPYC).", "pydefect, finite-size charge corrections, 11 runs: 2 to 3 s each on 4 vCPUs, summing to 24 s.", "Its runs, timed or not, include those on the perfect crystal, and the semilocal search for the defect's structures."]}}